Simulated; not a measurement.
{"fragment": "CHCHCHCO", "formula": "C4H3O", "face": "Rh(111)", "about": "Part of a network of reactions for the thermal atomic layer deposition of Rh on itself. The slab was cut from the crystal at rev-vdW-DF2's lattice (a = 3.811 Å), and is 6.6 Å thick, with its lowest 50% of atoms held. In rev-vdW-DF2's tests of this slab with Cl, CO and an adatom, a finer k-mesh than the energies' moved an energy of adsorption by up to 0.01 eV (0.6%), a wider cell (where the site was the same) by 0.04 eV (2.1%), and more held layers by 0.06 eV (3.0%), where the percentages are of those energies' mean size. The clean slab has no moment in rev-vdW-DF2, but r²SCAN+rVV10 has a magnetic state that is 3 meV an atom lower, which isn't used.", "method": "Plane-wave PAW DFT. rev-vdW-DF2 made the structures and vibrations, from starts that learned potentials proposed, and r²SCAN+rVV10, optB88-vdW and RPBE are single points on those structures. optB88-vdW is close kin to rev-vdW-DF2, so their agreement shows little, and RPBE has no dispersion, so it binds large fragments too weakly. A star marks what is adsorbed. Each fragment is alone in its cell on a clean face, where a film that grows is crowded and rough. Energies are electronic, with no zero-point energy unless they say so. The slab is Rh64, with its lowest 32 atoms held, in a cell of 1.01 nm² by 22.5 Å, with a dipole correction. Its k-mesh is 2×2 shifted for structures and 3×3 shifted for energies, which are extrapolated from a Gaussian smearing of 0.2 eV. Each energy had a search for lower electronic states. rev-vdW-DF2's also tested for a magnet, and the other methods have spin only where it found one. Free molecules and solids were relaxed in rev-vdW-DF2 too, in cells and meshes of their own, and each method has one cutoff for them and the slab. Atoms count as bonded within 1.22 times the sum of their covalent radii plus 0.1 Å, and hollows of different stacking aren't told apart. Wavenumbers are with the slab held still, so by the reduced mass the stretch of a bond to one of its atoms is too low, by up to about half where that atom is much the lighter.", "search": "The learned potential PET-MAD relaxed 112 starts, which were made by docking it at random sites. It then tried 96 changes to the lowest. Another learned potential relaxed 144 more starts. DFT relaxed 5 of the proposed structures.", "known_errors": ["Against 9 binding energies of H, O and small molecules on Ru, Rh and Ir, derived from measurements, the mean absolute error was 0.33 eV (29% of the mean size) in rev-vdW-DF2, 0.49 (43%) in r²SCAN+rVV10, 0.33 (29%) in optB88-vdW and 0.29 (25%) in RPBE. In rev-vdW-DF2, all of them were too strong. RPBE's error is mostly that of NH₃ and two alkanes, which it binds too weakly or not at all. In rev-vdW-DF2, 7 differences between them of over 0.2 eV (0.61 on average) were 25% off, and 100% had the right sign. So rev-vdW-DF2 missed our pass mark (0.2 eV and 25%, with differences under 50% off and 85% right in sign). Trends between faces are barely tested. No measured case had a halogen, a precursor or a large ligand, or was on Mo or a compound.", "A random 75 early fragments were searched again, about three times as hard and from another seed. In rev-vdW-DF2 that found a state over 0.1 eV lower (3% of a mean formation energy) in 6 of them, by at most 0.8 eV. The larger ones among them had had about 50 to 65 starts on PET-MAD, where later ones have 112."], "first_starts_that_became_something_else_on_PET-MAD": {"cyclo[CH(CO)CHCH]*": 1, "cyclo[C(O)CHCHCH]*": 1, "cyclo[CCHCHCHO]*": 1}, "formation_energy_eV": {"reaction": "4 CH4(g) + H2O(g) → CHCHCHCO* + 7.5 H2(g)", "rev-vdW-DF2": 3.96, "r²SCAN+rVV10": 4.29, "optB88-vdW": 4.08, "RPBE": 5.82, "range": "1.86 eV, 41% of their mean size (0.33 eV without RPBE)", "signs": "agree"}, "in_rev-vdW-DF2": {"bonded": "C to 3 Rh (×2); C to 1 Rh (×2); O to 1 Rh", "bonds_to_the_slab_Å": {"C1–Rh(s)": [2.04, 2.12, 2.19], "C3–Rh(s)": [2.16], "C5–Rh(s)": [2.2], "C7–Rh(s)": [2.09, 2.22, 2.38], "O8–Rh(s)": [2.11]}, "own_bonds_Å": {"C1–H2": 1.13, "C1–C3": 1.45, "C3–H4": 1.09, "C3–C5": 1.46, "C5–H6": 1.09, "C5–C7": 1.45, "C7–O8": 1.27}, "bader_charge_e": -0.63, "bader_charges_e": {"C1": -0.31, "H2": 0.06, "C3": -0.05, "H4": 0.07, "C5": -0.06, "H6": 0.07, "C7": 0.6, "O8": -1.01}, "work_function_eV": {"clean": 5.43, "with_it": 4.95}, "d_band_centre_of_the_bonded_atoms_when_clean_eV": -1.77, "largest_move_of_a_slab_atom_Å": 0.23, "wavenumbers_cm-1": "132 184 234 310 332 350 419 431 475 543 640 680 792 853 950 982 1054 1109 1267 1310 1416 2655 3044 3059", "poses_and_their_eV_above_it_on_the_structures_mesh": [["C to 3 Rh (×2); C to 1 Rh (×2); O to 1 Rh", 0.0], ["C to 3 Rh (×2); C to 1 Rh (×2); O to 1 Rh", 0.05], ["C to 2 Rh; C to 1 Rh (×2); C to 3 Rh; O to 1 Rh", 0.09], ["C to 2 Rh; C to 1 Rh (×3)", 0.22], ["C to 3 Rh; C to 1 Rh (×3)", 0.37]], "structure_Å": "C1 0.00 0.00 1.51; H2 -0.85 0.51 2.04; C3 0.55 -1.19 2.14; H4 -0.03 -1.77 2.86; C5 2.00 -1.22 2.18; H6 2.53 -1.84 2.91; C7 2.60 0.00 1.68; O8 3.67 0.56 2.08; Rh(s) -0.03 -1.58 0.09; Rh(s) -1.39 0.83 0.04; Rh(s) 1.36 0.84 0.23; Rh(s) 2.69 -1.57 0.11; Rh(s) 4.09 0.84 0.03"}, "run_times": ["a search for a fragment's poses with the learned potential PET-MAD (72 atoms): 479 s on 16 vCPUs (Intel Xeon).", "relaxations with a learned potential, and not DFT (72 atoms): 40 s on one shared H100.", "rev-vdW-DF2 relaxation of a slab, 6 runs (64 to 72 atoms): 27 to 298 s each on 16 vCPUs (AMD EPYC, Intel Xeon).", "rev-vdW-DF2 single point on a slab, with a search for lower electronic states, 3 runs (64 to 72 atoms): 21 to 649 s each on 16 vCPUs (AMD EPYC, Intel Xeon).", "r²SCAN+rVV10 single point on a slab, with a search for lower electronic states, 2 runs (64 to 72 atoms): 103 to 156 s each on 16 vCPUs (AMD EPYC).", "optB88-vdW single point on a slab, with a search for lower electronic states, 2 runs (64 to 72 atoms): 43 to 104 s each on 16 vCPUs (AMD EPYC, Intel Xeon).", "RPBE single point on a slab, with a search for lower electronic states, 2 runs (64 to 72 atoms): 26 to 43 s each on 16 vCPUs (AMD EPYC).", "rev-vdW-DF2 force constants of an adsorbate by finite differences in the DFT code, 2 runs (72 atoms): 357 to 1,025 s each on 16 vCPUs (AMD EPYC, Intel Xeon)."]}